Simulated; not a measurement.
{"formula": "ScHfZnGa", "space_group": "F-43m", "property": "relaxed structure and formation energy", "method": {"name": "r²SCAN", "program": "dft", "known_error": "On alloys and other crystals with few anions or none in our tests, it missed measured formation enthalpies by 0.05 eV per atom and volumes by 1.5% on average. Its competing phases and elements may have used any of our builds. Put on one zero, their energies agreed within 0.13 meV per atom in nine of ten, but about one magnetic run in fifty ended in another state."}, "notes": ["A learned potential took the relaxation's first steps, and DFT finished it. No distortion of lower symmetry was looked for, except any that an order of spins or orbitals brings, so the crystal may be unstable against one.", "The values with spin–orbit coupling rest on a further run, with no atom moved. All the others leave it out.", "The hull is built from a list of measured and predicted phases of these elements, in the same method. Most of those were relaxed by a learned potential and then loosely by DFT, which in a few left the potential's cell as it was.", "In our tests the cohesive energies of 22 transition metals missed by 0.4 eV per atom on average, and a compound carries its elements' errors in proportion.", "The states at the Fermi level are averaged over about 0.1 eV.", "Our list of phases has no other structure of this formula, so none was compared."], "values": {"formation_energy_eV_per_atom": -0.412, "energy_above_hull_meV_per_atom": 100, "cohesive_energy_eV_per_atom": 4.09, "band_gap_eV": 0.0, "states_at_fermi_level_per_eV_per_atom": 0.42, "unenhanced_sommerfeld_coefficient_mJ_per_K2_per_mol_of_atoms": 0.98, "density_g_per_cm3": 8.26, "volume_Å3_per_atom": 18.02, "magnetic_order": "none", "formation_energy_with_spin_orbit_eV_per_atom": -0.41, "band_gap_with_spin_orbit_eV": 0.0, "states_at_fermi_level_with_spin_orbit_per_eV_per_atom": 0.42, "dimensions_of_bonding": 3, "is_polar": false, "nearest_neighbours_Å": {"Hf–Zn": 2.86, "Sc–Ga": 2.86, "Sc–Zn": 2.86}, "neighbours": {"Sc": "4 Zn at 2.86 Å, 4 Ga at 2.86 Å and 6 Hf at 3.30 Å", "Hf": "4 Zn at 2.86 Å, 4 Ga at 2.86 Å and 6 Sc at 3.30 Å", "Zn": "4 Sc at 2.86 Å, 4 Hf at 2.86 Å and 6 Ga at 3.30 Å", "Ga": "4 Sc at 2.86 Å, 4 Hf at 2.86 Å and 6 Zn at 3.30 Å"}, "lowest_mixture_of_other_formulas": [{"formula": "Hf5Ga3", "space_group": "P6_3/mcm", "share_of_atoms": 0.4, "formation_energy_eV_per_atom": -0.513, "structure_is_from": "the Materials Project"}, {"formula": "ScZn", "space_group": "Pm-3m", "share_of_atoms": 0.3, "formation_energy_eV_per_atom": -0.407, "structure_is_from": "the Materials Project"}, {"formula": "ScZnGa", "space_group": "P6_3mc", "share_of_atoms": 0.3, "formation_energy_eV_per_atom": -0.617, "structure_is_from": "our own calculations"}], "energy_above_that_mixture_meV_per_atom": 100}, "structure": {"cell": {"a": 6.606}, "sites": [["Sc", "4a", 0, 0, 0], ["Hf", "4b", 0.5, 0.5, 0.5], ["Zn", "4c", 0.25, 0.25, 0.25], ["Ga", "4d", 0.75, 0.75, 0.75]], "relaxed_in": "r²SCAN", "before_relaxation": {"source": "a calculated one from the Alexandria database", "space_group": "F-43m", "cell": {"a": 6.645}, "sites": [["Sc", "4a", 0, 0, 0], ["Hf", "4b", 0.5, 0.5, 0.5], ["Zn", "4c", 0.25, 0.25, 0.25], ["Ga", "4d", 0.75, 0.75, 0.75]]}}, "notes_on_the_results": {"notes": ["The formation energy is relative to hcp Sc (ferromagnetic in r²SCAN, unlike the real metal; the moments lower that metal by about 40 meV per Sc atom), hcp Hf, hcp Zn and α-Ga.", "No lower state came from starting with parallel or opposed spins."]}, "run_times": {"relaxation_and_ground_state": ["The learned potential PET-MAD, first guess at the structure, which DFT may not use (4 atoms): 13 s on 4 vCPUs (Intel Xeon).", "r²SCAN single point, 8 runs: from 5 s (4 atoms, 432 k-points, light settings) to 27 s (8 atoms, 216 k-points, spin-polarised, light settings) on 4 vCPUs (Intel Xeon), summing to 87 s.", "r²SCAN relaxation, 2 runs (4 atoms, 4 steps): 12 s (8×8×8 k-mesh) and 18 s (14×14×14 k-mesh) on 4 vCPUs (Intel Xeon).", "r²SCAN single point with band energies (4 atoms, 9×9×9 k-mesh, bands at 108 k-points): 12 s on 4 vCPUs (Intel Xeon).", "r²SCAN single point with density of states (4 atoms, 12×12×12 k-mesh): 11 s on 4 vCPUs (Intel Xeon).", "r²SCAN+SOC single point with density of states (4 atoms, 12×12×12 k-mesh): 6 s on 16 vCPUs (AMD EPYC).", "Together these used 12 vCPU-minutes."]}}